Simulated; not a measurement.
{"formula": "Rb3USn2S6", "space_group": "C2/m", "property": "orbital make-up of the electronic states", "method": {"name": "r²SCAN+rVV10, with Löwdin's projections of the states", "program": "our DFT code", "known_error": "In our tests on 61 crystals, our DFT code and VASP agreed within 0.05 eV on a centre and 1 point on a share nine times in ten, but another choice of orbitals often changes a share by 10 to 60% of itself, and typically moves a centre by 0.1 eV, or by 0.3 for an early metal's d and 0.7 for a metal's p."}, "notes": ["Our DFT code projects the states on free atoms' orbitals, made orthogonal by Löwdin's method, and our own script averages over energy, so counts and shares are approximate.", "A shell's centre is the mean energy of the middle 80% of its filled states, over all its element's atoms, and its marks are the means around their 10% and 90% points. Its count includes its share of the bonds, so a formally empty shell has one too.", "Energies are from the valence-band top, and states are counted down to −12 eV, or −17 for Rb 4p, U 6d, Sn 5s, Sn 5p and S 3p. A shell may have gaps between its marks, so its centre is a mean and needn't be a level. Weight in a distant band can pull a mark far out, and the centre too.", "In reality the 5f states of U are much changed by spin–orbit coupling and by correlation, which are left out, so their figures are only a rough guide.", "The shares of the highest filled and the lowest empty state are means over any states that are degenerate with them. Those within 0.3 eV can differ, since a flatter band nearby can outweigh that state.", "The rest of the states lies in shells that aren't named, such as most elements' outer s, or in no orbital, as between the atoms. Most metals' empty p shells aren't projected on, so their neighbours' counts and shares take in part of that weight.", "The d shell of U is wide enough to take in part of the neighbours' states, so its weight in the filled states can be too high.", "These states are calculated without spin–orbit coupling, which would split Rb 4p and Sn 5p.", "The remaining notes are on the crystal's structure and ground state.", "A partly filled 5f shell has several states in r²SCAN, and a calculation can end in one that is up to 0.1 eV per atom above the lowest, with another gap and another ranking of the magnetic orders.", "The ground state's moments on uranium are the spins alone, without the orbital moments that spin–orbit coupling brings. The real moments on uranium, and their order, may be quite different, or they may vanish.", "r²SCAN puts the filled 5f levels of uranium too high and the empty ones too low, so the real gap may be much wider than r²SCAN's.", "With spin–orbit coupling a gap in r²SCAN+rVV10 is usually too narrow, so it needn't be nearer the real one than the gap without.", "r²SCAN+rVV10 can choose the wrong magnetic order, or give one to a crystal that really has none."], "structure": {"cell": {"a": 7.264, "b": 12.543, "c": 7.78, "beta": 107.93}, "sites": [["Rb", "2a", 0, 0, 0], ["Rb", "4g", 0, 0.3232, 0], ["U", "2d", 0, 0.5, 0.5], ["Sn", "4h", 0, 0.1653, 0.5], ["S", "4i", 0.2593, 0, 0.6965], ["S", "8j", 0.2176, 0.3462, 0.6922]], "relaxed_in": "r²SCAN+rVV10", "starting_structure": "a calculated one from the Alexandria database"}, "values": {"filled_shells": {"Rb 4p": {"electrons_per_atom": 6.0, "centre_eV": -11.19, "lower_mark_eV": -11.7, "upper_mark_eV": -11.0}, "U 6d": {"electrons_per_atom": 2.7, "centre_eV": null, "lower_mark_eV": null, "upper_mark_eV": -0.9}, "U 5f": {"electrons_per_atom": 2.8, "centre_eV": -1.11, "lower_mark_eV": -2.4, "upper_mark_eV": -0.3}, "Sn 5s": {"electrons_per_atom": 1.9, "centre_eV": -5.07, "lower_mark_eV": -8.3, "upper_mark_eV": -0.4}, "Sn 5p": {"electrons_per_atom": 1.6, "centre_eV": null, "lower_mark_eV": null, "upper_mark_eV": -2.4}, "S 3p": {"electrons_per_atom": 4.7, "centre_eV": -2.47, "lower_mark_eV": -4.3, "upper_mark_eV": -1.3}}, "shares_within_0.3_eV_of_the_valence_band_top_percent": {"S 3p": 48, "Sn 5s": 26, "U 5f": 19, "U 6d": 3, "the rest": 3}, "shares_within_0.3_eV_of_the_conduction_band_bottom_percent": {"U 5f": 74, "S 3p": 18, "Sn 5p": 2, "Sn 5s": 1, "the rest": 5}, "shares_of_the_highest_filled_state_percent": {"S 3p": 49, "Sn 5s": 25, "U 5f": 24, "the rest": 2}, "shares_of_the_lowest_empty_state_percent": {"U 5f": 72, "S 3p": 21, "Sn 5p": 1, "the rest": 5}}, "ground_state": {"method": "r²SCAN+rVV10", "program": "our DFT code", "energy_above_hull_meV_per_atom": 5, "magnetic_order": "antiferromagnetic"}, "notes_on_the_results": {"notes": ["Part of U 6d lies far down, among the s bands, which pull its lower mark down to −12.6 eV, and can pull its centre too, which comes out at −4.80 eV, so neither is given as a value.", "Part of Sn 5p lies far down, among the s bands, which pull its lower mark down to −12.3 eV, and can pull its centre too, which comes out at −4.37 eV, so neither is given as a value.", "The highest energy at which Rb 4p holds most of the states is −10.69 eV, and the next band begins 3.75 eV above that."]}, "run_times": {"this_property": ["Our DFT code, r²SCAN+rVV10 single point with density of states (24 atoms, 48 k-points, 320-point k-mesh for the density of states, spin-polarised): 4.6 min on 16 vCPUs (AMD EPYC)."]}}